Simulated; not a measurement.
{"material": "amorphous Ge₀.₇Zr₀.₃O₂ on GaN", "family": "amorphous insulators on GaN and silicon carbide", "design": {"channel": "GaN", "host": "Ge", "guest": "Zr", "share": 0.3, "nitrogen": 0}, "what": "one cell of amorphous Ge₀.₇Zr₀.₃O₂", "formula": "Zr11Ge26O74", "method": "Quenched from the melt with the learned potential PET-MAD, which also gave the vibrations, and relaxed with its cell in r²SCAN (our DFT code). The gap with vibrations is from one snapshot, so its difference from the gap at rest is noisy. A gap is at Γ. It passes over one filled level for every 20 anions, and up to as many empty ones that are spread over fewer than ten atoms. The optical permittivity is from r²SCAN in VASP.", "check_against_measurements": {"summary": "Barriers for holes were compared with 18 photoemission values from three groups, mostly of simple oxides on GaN. A change of insulator within one group's values was 0.63 eV off, against 1.03 eV for predicting no change, but among the metal oxides alone it was hardly better than predicting no change. Barriers for electrons failed the same check (1.6 eV off, no better than no change), and oxynitrides, the interface's own dipole and the other properties are unchecked.", "properties": {"barrier for holes": {"bar": "missed, with an error in a change of 0.63 eV, where 0.5 was allowed and predicting no change gives 1.03", "least_change_taken_as_resolved": "0.65 eV"}}, "failed": {"barrier for electrons": "an error in a change of 1.63 eV, against a bar of 0.50 and 1.60 for predicting no change"}}, "known_limit": "Against 12 measured cases on GaN and SiC, ten of this method's conduction edges were within about 0.8 eV, as often high as low. MgO's was about 3 eV too low, and that of an oxide of Al and Ti 1.5 eV too high. So a change in the barrier for electrons between insulators was no better than predicting none.", "caveats": ["By our own rule, a cell is partly crystallised if its cations' strongest Bragg peak is over half a perfect crystal's. Glassy ones have 0.15 to 0.4 of it, and some lie between.", "The hybrid's gaps of these glasses can miss those of real films by about 2 eV either way. Silica's is 9.9 eV against a measured 8.9 (Afanas'ev and Stesmans, 2000), and MgO's barriers on GaN are 2.3 eV for holes and 0.1 for electrons, against a measured 1.2 and 2.8 (Supardan and colleagues, 2019)."], "quench_ps": 14.7, "partly_crystallised": false, "density_g_cm3": 3.819, "optical_permittivity_zz": 2.963, "gap_ev": {"r2scan": 3.793, "hse06": 4.924, "dielectric_dependent_pbe0": 6.57, "dielectric_dependent_pbe0_with_vibrations": 6.357}, "cations": {"Ge": {"anions_around": 4.154, "median_bond_angstrom": 1.755}, "Zr": {"anions_around": 5.909, "median_bond_angstrom": 2.08}}, "largest_force_left_ev_angstrom": 0.063, "structure_from_learned_potential": {"lattice_angstrom": [[12.113, 0.0, 0.0], [0.0, 12.113, 0.0], [0.0, 0.0, 12.113]], "sites_fractional": [["Ge", 0.051, 0.7984, 0.6925], ["O", 0.8963, 0.1099, 0.2043], ["O", 0.6644, 0.3167, 0.5475], ["Zr", 0.9893, 0.4712, 0.1343], ["Zr", 0.3321, 0.8188, 0.6075], ["Zr", 0.1416, 0.2941, 0.6416], ["Zr", 0.3935, 0.0817, 0.678], ["O", 0.5253, 0.0743, 0.3328], ["O", 0.1019, 0.4891, 0.973], ["O", 0.2937, 0.0434, 0.0264], ["O", 0.0895, 0.9754, 0.0822], ["O", 0.6655, 0.5094, 0.993], ["Ge", 0.8626, 0.6874, 0.8089], ["O", 0.6902, 0.2642, 0.7819], ["Ge", 0.1369, 0.0376, 0.6989], ["O", 0.5534, 0.7115, 0.9085], ["O", 0.8363, 0.4679, 0.4652], ["O", 0.9021, 0.3377, 0.1608], ["O", 0.5922, 0.8661, 0.2768], ["O", 0.5687, 0.312, 0.9378], ["Zr", 0.1366, 0.1318, 0.9787], ["O", 0.0723, 0.2825, 0.3462], ["O", 0.428, 0.208, 0.7902], ["O", 0.2005, 0.2837, 0.955], ["O", 0.0295, 0.7065, 0.5829], ["O", 0.3724, 0.3911, 0.0545], ["Ge", 0.9361, 0.1724, 0.5412], ["O", 0.0895, 0.4947, 0.5122], ["Ge", 0.6362, 0.1217, 0.0462], ["O", 0.5434, 0.5443, 0.7601], ["Zr", 0.2297, 0.0061, 0.1902], ["O", 0.7515, 0.0281, 0.3648], ["O", 0.5586, 0.3677, 0.1748], ["O", 0.7493, 0.2223, 0.0372], ["Ge", 0.699, 0.4413, 0.4797], ["Ge", 0.8665, 0.1148, 0.3448], ["O", 0.6394, 0.4668, 0.3504], ["Ge", 0.0086, 0.4566, 0.8602], ["Ge", 0.6734, 0.5612, 0.699], ["O", 0.9794, 0.1764, 0.0], ["O", 0.6163, 0.0838, 0.9092], ["O", 0.995, 0.3077, 0.5591], ["O", 0.0543, 0.9307, 0.6408], ["Ge", 0.4629, 0.6537, 0.8077], ["O", 0.9361, 0.805, 0.7787], ["O", 0.9634, 0.066, 0.4423], ["Ge", 0.3494, 0.2752, 0.4455], ["Ge", 0.5144, 0.4138, 0.3046], ["O", 0.5828, 0.1266, 0.676], ["O", 0.0878, 0.3863, 0.7662], ["O", 0.4926, 0.9154, 0.0358], ["Ge", 0.1739, 0.2731, 0.251], ["Ge", 0.8304, 0.7182, 0.0756], ["O", 0.3388, 0.7138, 0.2276], ["Ge", 0.2366, 0.7665, 0.3231], ["O", 0.4762, 0.3403, 0.4219], ["O", 0.887, 0.5915, 0.1003], ["Ge", 0.226, 0.4077, 0.027], ["O", 0.3817, 0.1463, 0.505], ["O", 0.0053, 0.5061, 0.285], ["O", 0.8202, 0.1455, 0.6264], ["O", 0.2573, 0.6749, 0.5707], ["Zr", 0.4835, 0.8224, 0.1659], ["Ge", 0.6955, 0.2124, 0.6391], ["O", 0.8991, 0.3963, 0.9335], ["O", 0.969, 0.5869, 0.8116], ["O", 0.3404, 0.6057, 0.8635], ["O", 0.3057, 0.8219, 0.9677], ["O", 0.4401, 0.7537, 0.7086], ["Ge", 0.6382, 0.0044, 0.2813], ["Ge", 0.4896, 0.3098, 0.0618], ["O", 0.5046, 0.1689, 0.0912], ["O", 0.0483, 0.1429, 0.6411], ["O", 0.3069, 0.2793, 0.3054], ["O", 0.2391, 0.1604, 0.6897], ["O", 0.1551, 0.3875, 0.1564], ["Ge", 0.8847, 0.2094, 0.0999], ["O", 0.2601, 0.9601, 0.6617], ["Ge", 0.5644, 0.1916, 0.824], ["Ge", 0.3683, 0.581, 0.1638], ["O", 0.6865, 0.722, 0.1106], ["Ge", 0.6113, 0.6378, 0.0166], ["O", 0.4912, 0.6439, 0.1096], ["Ge", 0.1331, 0.6302, 0.5142], ["O", 0.4093, 0.9861, 0.8185], ["O", 0.1682, 0.1634, 0.1576], ["O", 0.3083, 0.84, 0.4248], ["O", 0.3739, 0.9271, 0.2306], ["Zr", 0.3927, 0.0028, 0.4024], ["O", 0.2614, 0.5616, 0.0701], ["O", 0.9079, 0.8254, 0.1358], ["Zr", 0.9791, 0.4088, 0.4163], ["O", 0.7564, 0.4673, 0.7703], ["O", 0.4375, 0.9462, 0.557], ["O", 0.7523, 0.681, 0.7162], ["O", 0.4013, 0.5031, 0.2783], ["O", 0.2485, 0.0569, 0.3421], ["O", 0.8565, 0.2429, 0.4147], ["O", 0.1478, 0.6679, 0.3718], ["Ge", 0.3782, 0.9497, 0.9512], ["O", 0.09, 0.7329, 0.0291], ["O", 0.1676, 0.7609, 0.7737], ["Ge", 0.0512, 0.8409, 0.1119], ["O", 0.6812, 0.0278, 0.1429], ["O", 0.6433, 0.5467, 0.561], ["O", 0.1498, 0.849, 0.2335], ["Zr", 0.2148, 0.7, 0.9193], ["O", 0.2603, 0.3384, 0.5369], ["O", 0.799, 0.718, 0.9342], ["Zr", 0.7322, 0.385, 0.9066], ["O", 0.124, 0.0458, 0.8428]]}, "structure_after_r2scan": {"lattice_angstrom": [[12.012, 0.051, -0.054], [0.051, 12.226, -0.031], [-0.054, -0.031, 12.068]], "sites_fractional": [["Ge", 0.0437, 0.801, 0.6929], ["O", 0.9003, 0.1115, 0.2033], ["O", 0.6651, 0.315, 0.5498], ["Zr", 0.9872, 0.4713, 0.1331], ["Zr", 0.3378, 0.821, 0.604], ["Zr", 0.1457, 0.2913, 0.6475], ["Zr", 0.3959, 0.0802, 0.6779], ["O", 0.5284, 0.0738, 0.3328], ["O", 0.1004, 0.4908, 0.973], ["O", 0.2941, 0.0422, 0.0254], ["O", 0.0877, 0.978, 0.0819], ["O", 0.6642, 0.5085, 0.9954], ["Ge", 0.8565, 0.6871, 0.8081], ["O", 0.694, 0.2628, 0.7828], ["Ge", 0.1373, 0.0358, 0.6991], ["O", 0.5489, 0.7083, 0.9094], ["O", 0.8388, 0.4642, 0.4707], ["O", 0.901, 0.3387, 0.1619], ["O", 0.5942, 0.8664, 0.2773], ["O", 0.5692, 0.3115, 0.9375], ["Zr", 0.1372, 0.1346, 0.9765], ["O", 0.0721, 0.2838, 0.3438], ["O", 0.4303, 0.2055, 0.7905], ["O", 0.1984, 0.2856, 0.9526], ["O", 0.0255, 0.7108, 0.5809], ["O", 0.3716, 0.3891, 0.0522], ["Ge", 0.9399, 0.1745, 0.5386], ["O", 0.0919, 0.5012, 0.5106], ["Ge", 0.6376, 0.1201, 0.0462], ["O", 0.538, 0.5402, 0.7602], ["Zr", 0.2304, 0.0071, 0.1886], ["O", 0.7575, 0.0241, 0.3631], ["O", 0.5582, 0.3616, 0.1764], ["O", 0.7484, 0.2219, 0.0393], ["Ge", 0.7004, 0.4368, 0.4807], ["Ge", 0.8696, 0.1135, 0.3438], ["O", 0.6422, 0.4609, 0.3497], ["Ge", 0.005, 0.459, 0.8604], ["Ge", 0.6684, 0.557, 0.6991], ["O", 0.9795, 0.1798, 0.9987], ["O", 0.6201, 0.0827, 0.9081], ["O", 0.0021, 0.3071, 0.5574], ["O", 0.0482, 0.9329, 0.6448], ["Ge", 0.4589, 0.651, 0.8073], ["O", 0.9257, 0.805, 0.7753], ["O", 0.9701, 0.0675, 0.4409], ["Ge", 0.3504, 0.2737, 0.4459], ["Ge", 0.5145, 0.4111, 0.3051], ["O", 0.5868, 0.1257, 0.6751], ["O", 0.0827, 0.3879, 0.7659], ["O", 0.4947, 0.9138, 0.0358], ["Ge", 0.1741, 0.2737, 0.2488], ["Ge", 0.829, 0.7207, 0.0768], ["O", 0.3393, 0.7147, 0.2291], ["Ge", 0.2361, 0.7692, 0.3223], ["O", 0.4757, 0.3419, 0.4243], ["O", 0.888, 0.5961, 0.1039], ["Ge", 0.225, 0.4089, 0.0255], ["O", 0.384, 0.1457, 0.5045], ["O", 0.0056, 0.5062, 0.2845], ["O", 0.8263, 0.147, 0.627], ["O", 0.2552, 0.6812, 0.5726], ["Zr", 0.4861, 0.8208, 0.1652], ["Ge", 0.6994, 0.2111, 0.6397], ["O", 0.8985, 0.4007, 0.9387], ["O", 0.9656, 0.5886, 0.812], ["O", 0.335, 0.6052, 0.8613], ["O", 0.3065, 0.8216, 0.9671], ["O", 0.4409, 0.7515, 0.7088], ["Ge", 0.6414, 0.0026, 0.2807], ["Ge", 0.4893, 0.3075, 0.0607], ["O", 0.5036, 0.1671, 0.0876], ["O", 0.0524, 0.1432, 0.6399], ["O", 0.3083, 0.2786, 0.3048], ["O", 0.2422, 0.1578, 0.695], ["O", 0.1546, 0.3872, 0.1549], ["Ge", 0.8856, 0.2111, 0.1008], ["O", 0.2593, 0.9586, 0.6568], ["Ge", 0.5685, 0.19, 0.8235], ["Ge", 0.3681, 0.5826, 0.1657], ["O", 0.6842, 0.7227, 0.1117], ["Ge", 0.6101, 0.6367, 0.0174], ["O", 0.4913, 0.6428, 0.1119], ["Ge", 0.1315, 0.6362, 0.5136], ["O", 0.4092, 0.9833, 0.8172], ["O", 0.1704, 0.1643, 0.1551], ["O", 0.3104, 0.8423, 0.4231], ["O", 0.3751, 0.9263, 0.229], ["Zr", 0.3954, 0.003, 0.4004], ["O", 0.261, 0.561, 0.0713], ["O", 0.9048, 0.8301, 0.1346], ["Zr", 0.9843, 0.4122, 0.4174], ["O", 0.7545, 0.4656, 0.7714], ["O", 0.442, 0.9473, 0.5563], ["O", 0.7434, 0.6777, 0.7172], ["O", 0.403, 0.5038, 0.279], ["O", 0.2507, 0.0593, 0.3406], ["O", 0.8554, 0.2396, 0.4151], ["O", 0.1464, 0.6726, 0.3708], ["Ge", 0.379, 0.9481, 0.9504], ["O", 0.0884, 0.7362, 0.0318], ["O", 0.1582, 0.7623, 0.7781], ["Ge", 0.0491, 0.8455, 0.1124], ["O", 0.6832, 0.0265, 0.1425], ["O", 0.6398, 0.5408, 0.5602], ["O", 0.1493, 0.8526, 0.2336], ["Zr", 0.2117, 0.7021, 0.9203], ["O", 0.259, 0.3349, 0.5375], ["O", 0.7951, 0.716, 0.9352], ["Zr", 0.7309, 0.385, 0.9084], ["O", 0.1248, 0.0444, 0.8429]]}, "run_times": ["r²SCAN and HSE06 on the channel's crystal in our DFT code (4 atoms): 11 s on 16 vCPUs (Intel Xeon).", "melt, quench and vibrations of the glass with PET-MAD, 6 runs (111 atoms): 2,036 to 2,471 s each on 4 vCPUs (AMD EPYC).", "r²SCAN relaxation of the glass in our DFT code, 6 runs (111 atoms): 193 to 718 s each on 16 vCPUs (AMD EPYC, Intel Xeon).", "levels of the glass in our DFT code, once with HSE06 and twice with dielectric-dependent PBE0, 6 runs (111 atoms): 294 to 1,999 s each on 16 vCPUs (AMD EPYC, Intel Xeon).", "melt and quench of the insulator on the channel with PET-MAD, 10 runs (297 atoms): 1,372 to 2,050 s each on 16 vCPUs (AMD EPYC).", "r²SCAN relaxation of the stack in our DFT code, 10 runs (387 atoms): 404 to 2,737 s each on 16 vCPUs (AMD EPYC, Intel Xeon)."]}